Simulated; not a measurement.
{"formula": "BaNb2F12", "space_group": "P1", "property": "piezoelectric response", "method": {"name": "r²SCAN, from the Berry phases and stresses of strained cells, the Born charges and the vibrations at Γ, at 0 K", "program": "dft", "known_error": "In our tests of r²SCAN on three crystals like wurtzite, d₃₃ was 2 to 20% from the measured one, and a soft crystal's coefficients, or those whose electrons' and atoms' parts largely cancel, can be much further off."}, "notes": ["The coefficients are the independent ones of one domain, in Voigt's notation, with x along a and y in the plane of a and b. e is for a held strain, and d for a free crystal. Both change sign in the inverted crystal.", "The remaining notes are on the crystal's structure and ground state.", "The gap of a halide in r²SCAN is typically 25 to 35% too narrow, by our tests."], "caution": "The crystal's structure or ground state is in some doubt; see the notes after the results.", "values": {"largest_longitudinal_e_C_per_m2": 0.5, "largest_longitudinal_d_pC_per_N": null, "largest_shear_d_pC_per_N": 46.1, "size_of_hydrostatic_d_pC_per_N": null, "largest_longitudinal_g_mV_m_per_N": 380, "largest_thickness_coupling_k2_percent": 5.9, "largest_shear_thickness_coupling_k2_percent": 9.4, "largest_clamped_film_e31f_C_per_m2": 0.39, "largest_harvesting_figure_GPa": 2.8, "e_C_per_m2": {"e11": 0.14, "e12": -0.07, "e13": -0.01, "e14": -0.03, "e15": -0.03, "e16": 0.03, "e21": 0.02, "e22": 0.08, "e23": -0.17, "e24": -0.02, "e25": -0.1, "e26": -0.07, "e31": -0.01, "e32": 0.05, "e33": -0.38, "e34": -0.19, "e35": -0.07, "e36": -0.03}, "d_pC_per_N": null}, "structure": {"cell": {"a": 5.683, "b": 5.68, "c": 8.769, "alpha": 79.09, "beta": 85.63, "gamma": 62.79}, "sites": [["Ba", "1a", 0, 0, 0], ["Nb", "1a", 0.3573, 0.2681, 0.2209], ["Nb", "1a", 0.3333, 0.4605, 0.6364], ["F", "1a", 0.0032, 0.7093, 0.5547], ["F", "1a", 0.124, 0.1261, 0.2978], ["F", "1a", 0.2249, 0.6231, 0.261], ["F", "1a", 0.6496, 0.1953, 0.751], ["F", "1a", 0.4478, 1.0128, 0.0743], ["F", "1a", 0.279, 0.6889, 0.7812], ["F", "1a", 0.3731, 0.2385, 0.4745], ["F", "1a", 0.547, 0.4095, 0.0618], ["F", "1a", 0.5361, 0.5908, 0.5058], ["F", "1a", 0.7065, 0.0223, 0.2833], ["F", "1a", 1.1684, 0.2578, 0.7583], ["F", "1a", 1.0705, 0.4709, 0.0599]], "relaxed_in": "r²SCAN", "starting_structure": "a calculated one from the Open Quantum Materials Database"}, "ground_state": {"method": "r²SCAN", "program": "dft", "energy_above_hull_meV_per_atom": 26, "magnetic_order": "none"}, "notes_on_the_results": {"notes": ["Elastic constants, with the atoms free and no field: C₁₁ = 25.5, C₁₂ = 14.8, C₁₃ = 13.4, C₂₂ = 25.9, C₂₃ = 17.2, C₃₃ = 48.7, C₄₄ = 13.5, C₅₅ = 7.9 and C₆₆ = 4.3 GPa, among others.", "The longitudinal e is largest in size along (x, y, z) = (0.17, 0.34, 0.92), at −0.50 C/m². Of that, 0.00 comes from the electrons with the atoms held, and −0.50 from the atoms' shifts, to which the vibration at 471 cm⁻¹ (94% F, by kinetic energy) gives −0.25.", "A plate's most nearly longitudinal thickness vibration has a coupling k² of up to 5.9%, with the plate's normal along (x, y, z) = (0.15, 0.35, 0.93). Along it, the static permittivity with the cell held is 8.6, and the stiffness against stretching is 51 GPa. A shear thickness vibration's k² is up to 9.4%, with the normal along (x, y, z) = (−0.39, 0.72, 0.57). Its motion is along (x, y, z) = (−0.37, 0.67, −0.65), with an e of 0.22 C/m² in size and a stiffness at zero field of 7.2 GPa. The static permittivity along that normal is 7.1.", "In a film that its substrate holds in the plane, the transverse coefficient e₃₁,f, which is the charge on its faces for a stretch in the plane, is up to 0.39 C/m² in size, with the film's normal along (x, y, z) = (−0.36, 0.90, 0.25). With that normal, e₃₁,f is −0.39 C/m² for a stretch along (x, y, z) = (0.55, −0.01, 0.83), against −0.13 for one across that. Of the −0.39, −0.02 comes from the electrons with the atoms held, and −0.37 from the atoms' shifts, to which the vibration at 113 cm⁻¹ (46% F and 44% Ba, by kinetic energy) gives −0.20. The harvesting figure e₃₁,f²/ε is up to 2.8 GPa, with the normal along (x, y, z) = (−0.39, 0.90, 0.22), where the film's relative permittivity is 6.3.", "The strain coefficients d are too unsure to count one by one, since together they would change by more than a quarter with C₁₁, C₂₂, … C₆₆ each 1 GPa stiffer and the vibrations stiffer by their likely error. Most of that change comes from the elastic constants. So stiffened, the largest longitudinal d would be 16.2 pC/N. A plate's largest voltage coefficient g is less sensitive, and is 380 mV m/N in size, with the field along (x, y, z) = (−0.48, 0.88, 0.07). The largest shear coefficient is less sensitive, and is 46.1 pC/N in size, with the field along (x, y, z) = (−0.07, 0.78, 0.62). The hydrostatic coefficient is too unsure to count as a result, since a small error in the forces would change it by more than a quarter.", "Those oversensitive figures came out as follows: the largest longitudinal d 21.7 pC/N and the hydrostatic coefficient 5.4 pC/N.", "The remaining notes are on the crystal's structure and ground state.", "The crystal's relaxation moved far from the starting structure."]}, "run_times": {"this_property": ["r²SCAN DFPT Γ-point phonons, permittivity and Born charges with their ground state (15 atoms, 40 k-points, further k-points of its own for the field's response): 44 s on 16 vCPUs (Intel Xeon).", "r²SCAN single point with Berry-phase polarisation, 13 runs (15 atoms, 75 k-points): 28 to 50 s each on 4 vCPUs (Intel Xeon), summing to 6.9 min.", "Together these used 39 vCPU-minutes."]}}